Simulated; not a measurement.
{"subject": "cubic ZnS with In on 1.56% of the Zn sites (4.0×10²⁰ cm⁻³)", "series": ["Dopants on 1.56% of the Zn sites of cubic ZnS (4.0×10²⁰ cm⁻³)", "In on Zn in cubic ZnS"], "host": {"name": "cubic ZnS", "space_group": "F-43m", "conventional_vectors_ang": {"a": [5.39, 0.0, 0.0], "b": [0.0, 5.39, 0.0], "c": [0.0, 0.0, 5.39]}, "about": "Its lattice was relaxed beforehand in our DFT code, with r²SCAN.", "conduction_edge_at": "Γ", "valence_edge_at": "Γ"}, "cell": {"about": "One neutral dopant in a periodic cell with the undoped lattice, so the dopants form an ordered array, all of them substitutional, with no pairs, clusters or compensating defects. It doesn't show whether so much can be dissolved, or how much of it would be active in a real sample. In particular, one neutral dopant can't form a negative DX centre by taking another's electron.", "formula": "Zn63S64In", "nearest_dopants_apart_ang": 15.2, "vectors_ang": [[0.0, 10.78, 10.78], [10.78, 0.0, 10.78], [10.78, 10.78, 0.0]]}, "structure": {"method": "r²SCAN in VASP 6.6.1 (our patched build), on a k-mesh of 3×3×3, through Γ, with our own optimiser. PBEsol first relaxed 6 starts with no symmetry in a cell of 64 atoms: the dopant on its site, with its neighbours moved out or in, with a bond broken in either of two ways, and shaken. r²SCAN then relaxed the lowest few there, each with the symmetry that it nearly had, and the best once more with no symmetry and a bond stretched. The lowest, and up to three others that might be lower at this concentration, were then relaxed in this cell. A form with less symmetry is taken only if it's lower by about 0.03 eV. In r²SCAN, a dopant whose valence differs from the replaced atom's began with a moment, and unless one is given lost it, or was lower without it. A hybrid's own relaxation, which wasn't run, might trap a carrier that this leaves free.", "site": "Zn site, beside 4 S", "point_group": "-43m", "keeps_the_site's_symmetry": true, "dopant's_move_ang": 0.0, "bonds_ang": ["S 2.597", "S 2.597", "S 2.597", "S 2.597"], "moment_bohr_magnetons": 0.93, "the_replaced_atom's_bonds_ang": ["S 2.334", "S 2.334", "S 2.334", "S 2.334"], "atoms_near_the_dopant_ang": ["In 0.000 0.000 0.000", "S 1.499 -1.499 -1.499", "S -1.499 1.499 -1.499", "S -1.499 -1.499 1.499", "S 1.499 1.499 1.499", "Zn 2.744 2.744 -0.008", "Zn -2.744 -2.744 -0.008", "Zn 2.744 -0.008 2.744", "Zn 0.008 -2.744 2.744", "Zn -2.744 -0.008 -2.744", "Zn 0.008 2.744 -2.744", "Zn -0.008 2.744 2.744", "Zn -2.744 0.008 2.744", "Zn -2.744 2.744 0.008", "Zn -0.008 -2.744 -2.744", "Zn 2.744 0.008 -2.744", "Zn 2.744 -2.744 0.008"]}, "lattice_strain": {"method": "r²SCAN in VASP 6.6.1 (our patched build): the doped cell's stress, less the undoped cell's and corrected for the plane waves' cutoff and the forces left on its atoms, over the host's stiffness. This is the strain that would free the cell, to first order, averaged over the dopant's orientations. It includes the free carriers' own effect. The bands below are at the undoped lattice, and the gap's further change is the undoped host's under this strain, in r²SCAN.", "known_error": "Against measured lattices, for 17 dopants in Si, Ge, diamond, GaAs, GaSb and two oxides, the median error in the strain over the dopants' density was 0.25 Å³, or 9%, with every sign right, which passed our check. In those oxides, Nb's in SrTiO₃ was 1% too large, and Sn's in In₂O₃ 37% too small. It has no layered host.", "mean_linear_strain_percent": 0.243, "linear_strain_over_the_dopants'_density_ang3": 6.08, "gap's_further_change_eV": -0.034}, "bands": {"method": "Each method is a self-consistent run in VASP 6.6.1 (our patched build) on the structure above, with a Gaussian smearing of 0.08 eV and no spin–orbit coupling. Our own script unfolds its orbitals by projecting them on the host's Bloch states. A doped cell's band edge is where most of the weight of the host's edge state has gone, so the dopant's own states may lie in the gap beyond it. Where the dopant splits degenerate states, an edge or valley is the mean of those that fold onto one k-point of the cell. Changes are from the same cell with no dopant, and an edge's own shift is against the mean potential at the cores of the host's atoms beyond the dopant's neighbours. A share on an atom is that of the weight within all the atoms' spheres. Carriers count as free where over half of their orbital (or 35%, if that gives a whole number of them) lies on the host's few states nearest the edge, or nearly all on its nearest dozen, and the edge itself holds some. Two filled orbitals that share one such state evenly count as one. The plane waves reach 430 eV, with the PAW files In_d_GW, S_GW and Zn_GW. The array folds host states near the conduction edge onto each other, and the dopant's self-consistent potential mixes them. The scattering potential is the root-mean-square matrix element between those that first become nearly level, about 0.81 eV from the edge and 0.51 Å⁻¹ apart, times the cell's volume. Where a second band is nearly level at the same wavevector, the mean includes the element with it too, which may be zero by symmetry. In the Born approximation the rate of scattering between them goes as its square. It isn't a mobility, and says nothing of scattering between other states. It's left out where the dopant mixes them strongly with further levels. Levels are from the doped cell's valence edge, and their ranges are over the k-points that were run. The dopant's own are the states with over a quarter of their weight on it, within the energies that were looked at. For these levels, an edge that isn't well defined is taken as the undoped cell's, aligned by the potential at the cores, or, in a cell with no free carriers or partly filled band, as its lowest empty level, if that is higher.", "known_error": "Which of a dopant's carriers are bound, and its own levels, weren't checked against measurements, and one dopant in a cell can't be a mixture of charge states. Mo on 6.25% of In₂O₃'s In sites has no free electrons here in HSE06, though measured Mo-doped films have 2 to 5×10²⁰ cm⁻³. In our tests on F in ZnO and Al in Si, a cutoff of 620 eV with finer grids moved the meta-GGAs' change of gap, Fermi level and mass by at most 1%. For Al in 54 atoms of Si, a finer k-mesh moved HSE06's by 3%, 1% and under 1%. The array's shape matters. For 147 dopants in two shapes of cell, scaled to one concentration, r²SCAN's change of gap differed by a median of 0.012 eV (28% of it), and for one in ten by over 0.04 eV, or more than its own size.", "r²SCAN, a meta-GGA": {"k_mesh": "3×3×3, through Γ", "spin": "It was started with a moment, and the array's moments are all parallel. An edge's level is the two spins' mean.", "outcome": "The dopant mixes so strongly with the host's conduction band that its electrons are neither clearly free nor clearly bound, so they are given no number, Fermi level or mass.", "moment_bohr_magnetons": {"cell": 0.93, "in_the_dopant's_sphere": 0.3, "in_its_neighbours'": 0.36}, "undoped_gap_eV": 2.704, "conduction_edge": {"note": "It isn't well defined, since the dopant spreads its weight over levels that lie well apart.", "split_in_the_majority_spin_between": [{"shift_eV": -0.346, "weight_percent": 45}, {"shift_eV": 0.19, "weight_percent": 55}]}, "valence_edge": {"shift_eV": 0.001, "weight_kept_percent": 99, "on_the_dopant_percent": 0.2, "minority_spin_over_majority_eV": 0.007}, "gap_between_the_cell's_filled_and_empty_bands_at_the_k_points_run_eV": -0.018, "impurity_bands_in_the_gap": [{"spin": "majority", "mean_eV": 2.58, "range_eV": [2.36, 2.63], "filled_percent": 96, "on_the_dopant_percent": 43, "on_its_neighbours_percent": 42, "can_hold_electrons": 1}], "dopant's_own_levels": [{"shell": "s", "lies": "in the gap", "spin": "majority", "mean_eV": 2.58, "range_eV": [2.36, 2.63], "filled_percent": 96, "on_the_dopant_percent": 43}, {"shell": "s", "lies": "in the conduction band", "spin": "minority", "mean_eV": 3.06, "range_eV": [2.95, 3.13], "filled_percent": 0, "on_the_dopant_percent": 40}], "energies_looked_at_eV": [-1.2, 5.3], "notes": ["The cell's own gap is negative, as its filled and empty bands overlap."]}, "TASK, a meta-GGA made for band gaps": {"k_mesh": "3×3×3, through Γ", "spin": "It was started with a moment, and the array's moments are all parallel. An edge's level is the two spins' mean.", "outcome": "It gives no free carriers.", "moment_bohr_magnetons": {"cell": 1.0, "in_the_dopant's_sphere": 0.21, "in_its_neighbours'": 0.36}, "undoped_gap_eV": 3.822, "gap_change_eV": -0.089, "conduction_edge": {"shift_eV": -0.085, "weight_kept_percent": 51, "on_the_dopant_percent": 18.0, "split_in_the_minority_spin_between": [{"shift_eV": -0.234, "weight_percent": 51}, {"shift_eV": 0.161, "weight_percent": 48}], "minority_spin_over_majority_eV": -0.297}, "valence_edge": {"shift_eV": 0.004, "weight_kept_percent": 99, "on_the_dopant_percent": 0.2, "minority_spin_over_majority_eV": 0.009}, "gap_between_the_cell's_filled_and_empty_bands_at_the_k_points_run_eV": 0.71, "conduction_band_at_the_level_that_one_electron_for_each_dopant_would_reach": {"slope_over_the_undoped_band's": 0.97, "with_only_the_seven_nearest_put_down_to_the_array": 0.96, "with_the_array's_own_slowing": 0.93, "weight_kept_percent": 90, "on_the_dopant_percent": 1.3, "mostly_in_its_shell": "s", "on_the_replaced_atom_when_undoped_percent": 0.7}, "scattering_potential_for_electrons_eV_ang3": 72.0, "impurity_bands_in_the_gap": [{"spin": "majority", "mean_eV": 2.85, "range_eV": [2.73, 2.87], "filled_percent": 100, "on_the_dopant_percent": 37, "on_its_neighbours_percent": 53, "can_hold_electrons": 1}], "dopant's_own_levels": [{"shell": "s", "lies": "in the gap", "spin": "majority", "mean_eV": 2.85, "range_eV": [2.73, 2.87], "filled_percent": 100, "on_the_dopant_percent": 37}, {"shell": "s", "lies": "in the conduction band", "spin": "minority", "mean_eV": 3.79, "range_eV": [3.58, 3.84], "filled_percent": 0, "on_the_dopant_percent": 48}], "energies_looked_at_eV": [-1.0, 6.1], "notes": ["The cell's own gap is narrower than that between these edges, since other states lie between them."]}, "LAK, a meta-GGA made for gaps and bonding": {"k_mesh": "3×3×3, through Γ", "spin": "It was started with a moment, and the array's moments are all parallel. An edge's level is the two spins' mean.", "outcome": "It gives no free carriers.", "moment_bohr_magnetons": {"cell": 1.0, "in_the_dopant's_sphere": 0.3, "in_its_neighbours'": 0.4}, "undoped_gap_eV": 3.191, "conduction_edge": {"note": "It isn't well defined, since the dopant spreads its weight over levels that lie well apart.", "split_in_the_majority_spin_between": [{"shift_eV": -0.626, "weight_percent": 24}, {"shift_eV": 0.121, "weight_percent": 75}]}, "valence_edge": {"shift_eV": 0.003, "weight_kept_percent": 99, "on_the_dopant_percent": 0.2, "minority_spin_over_majority_eV": 0.008}, "gap_between_the_cell's_filled_and_empty_bands_at_the_k_points_run_eV": 0.358, "impurity_bands_in_the_gap": [{"spin": "majority", "mean_eV": 2.71, "range_eV": [2.56, 2.74], "filled_percent": 100, "on_the_dopant_percent": 43, "on_its_neighbours_percent": 46, "can_hold_electrons": 1}], "dopant's_own_levels": [{"shell": "s", "lies": "in the gap", "spin": "majority", "mean_eV": 2.71, "range_eV": [2.56, 2.74], "filled_percent": 100, "on_the_dopant_percent": 43}, {"shell": "s", "lies": "in the conduction band", "spin": "minority", "mean_eV": 3.51, "range_eV": [3.41, 3.58], "filled_percent": 0, "on_the_dopant_percent": 40}], "energies_looked_at_eV": [-1.2, 5.6]}, "no_result": {"HSE06": "It wasn't run in this cell."}, "agreement": "The methods that give one agree on the number of free carriers."}, "run_times": ["PBEsol relaxation of a doped cell in VASP, 6 runs (64 atoms): 332 to 771 s each on 8 vCPUs (AMD EPYC, Intel Xeon).", "r²SCAN relaxation of a doped cell in VASP, 3 runs (64 to 128 atoms): 1,300 to 12,325 s each on 32 vCPUs (AMD EPYC, Intel Xeon).", "r²SCAN bands of the doped cell in VASP (128 atoms): 4,839 s on 32 vCPUs (AMD EPYC).", "r²SCAN bands of the undoped cell in VASP (128 atoms): 1,905 s on 32 vCPUs (Intel Xeon).", "TASK bands of the doped cell in VASP (128 atoms): 7,439 s on 32 vCPUs (Intel Xeon).", "TASK bands of the undoped cell in VASP (128 atoms): 2,257 s on 32 vCPUs (AMD EPYC).", "LAK bands of the doped cell in VASP (128 atoms): 3,177 s on 32 vCPUs (Intel Xeon).", "LAK bands of the undoped cell in VASP (128 atoms): 2,827 s on 32 vCPUs (AMD EPYC).", "r²SCAN stress of the doped cell in VASP (128 atoms): 7,144 s on 32 vCPUs (Intel Xeon).", "r²SCAN stress of the undoped cell in VASP (128 atoms): 3,055 s on 32 vCPUs (Intel Xeon)."]}